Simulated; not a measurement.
{"formula": "C8H8Br2N2OSTe", "space_group": "P-1", "property": "electric field gradients and quadrupole couplings", "method": {"name": "r²SCAN+rVV10", "program": "dft", "known_error": "In our tests on 74 crystals, 83 quadrupole couplings of various elements lay typically 10% from the measured ones, and within 25% four times in five, though small ones can be far off."}, "notes": ["The gradients are for atoms at rest. Vzz is the tensor's principal value of largest size. A coupling is the size of eQVzz/h, for the isotope's tabulated quadrupole moment Q (Stone, IAEA, INDC(NDS)-0833, 2021). A site's number counts its element's sites in the structure's order.", "Spin–orbit coupling is left out, which can move the gradients at and beside Te. In our tests it moved some heavy elements' by next to nothing, and Bi's in Bi₂Se₃ by over half.", "Our tests had no ²H, and no ¹⁴N in a molecule. Where water or a CH₃, NH₃ or NH₄ group turns, a measured coupling is an average, and can be far smaller."], "caution": "Some of these results are doubtful; see the notes after them.", "values": {"sites": {"C1": {"Vzz_1e21_V_per_m2": 2.4, "asymmetry": 0.2}, "C2": {"Vzz_1e21_V_per_m2": 2.52, "asymmetry": 0.17}, "C3": {"Vzz_1e21_V_per_m2": -3.15, "asymmetry": 0.83}, "C4": {"Vzz_1e21_V_per_m2": 3.06, "asymmetry": 0.98}, "C5": {"Vzz_1e21_V_per_m2": 1.96, "asymmetry": 0.25}, "C6": {"Vzz_1e21_V_per_m2": 1.97, "asymmetry": 0.28}, "C7": {"Vzz_1e21_V_per_m2": 1.88, "asymmetry": 0.23}, "C8": {"Vzz_1e21_V_per_m2": 2.28, "asymmetry": 0.43}, "H1": {"Vzz_1e21_V_per_m2": 2.9, "asymmetry": 0.07, "isotope": "2H", "quadrupole_coupling_size_MHz": 0.2, "highest_NQR_line_MHz": 0.154}, "H2": {"Vzz_1e21_V_per_m2": 2.86, "asymmetry": 0.07, "isotope": "2H", "quadrupole_coupling_size_MHz": 0.198, "highest_NQR_line_MHz": 0.152}, "H3": {"Vzz_1e21_V_per_m2": 2.69, "asymmetry": 0.03, "isotope": "2H", "quadrupole_coupling_size_MHz": 0.186, "highest_NQR_line_MHz": 0.141}, "H4": {"Vzz_1e21_V_per_m2": 2.78, "asymmetry": 0.05, "isotope": "2H", "quadrupole_coupling_size_MHz": 0.192, "highest_NQR_line_MHz": 0.146}, "H5": {"Vzz_1e21_V_per_m2": 2.72, "asymmetry": 0.02, "isotope": "2H", "quadrupole_coupling_size_MHz": 0.188, "highest_NQR_line_MHz": 0.142}, "H6": {"Vzz_1e21_V_per_m2": 2.73, "asymmetry": 0.02, "isotope": "2H", "quadrupole_coupling_size_MHz": 0.189, "highest_NQR_line_MHz": 0.142}, "H7": {"Vzz_1e21_V_per_m2": 2.62, "asymmetry": 0.02, "isotope": "2H", "quadrupole_coupling_size_MHz": 0.181, "highest_NQR_line_MHz": 0.137}, "H8": {"Vzz_1e21_V_per_m2": 2.84, "asymmetry": 0.04, "isotope": "2H", "quadrupole_coupling_size_MHz": 0.196, "highest_NQR_line_MHz": 0.149}, "O": {"Vzz_1e21_V_per_m2": 16.5, "asymmetry": 0.24, "isotope": "17O", "quadrupole_coupling_size_MHz": 10.2, "highest_NQR_line_MHz": 3.03}, "N1": {"Vzz_1e21_V_per_m2": -5.4, "asymmetry": 0.22, "isotope": "14N", "quadrupole_coupling_size_MHz": 2.67, "highest_NQR_line_MHz": 2.15}, "N2": {"Vzz_1e21_V_per_m2": -7.19, "asymmetry": 0.47, "isotope": "14N", "quadrupole_coupling_size_MHz": 3.55, "highest_NQR_line_MHz": 3.08}, "Te": {"Vzz_1e21_V_per_m2": 69.4, "asymmetry": 0.72}, "S": {"Vzz_1e21_V_per_m2": -19.9, "asymmetry": 0.32, "isotope": "33S", "quadrupole_coupling_size_MHz": 33.4, "highest_NQR_line_MHz": 17.0}, "Br1": {"Vzz_1e21_V_per_m2": 74.2, "asymmetry": 0.11, "Vzz_axis": "towards a neighbouring C", "isotope": "79Br", "quadrupole_coupling_size_MHz": 554, "highest_NQR_line_MHz": 277}, "Br2": {"Vzz_1e21_V_per_m2": 75.1, "asymmetry": 0.09, "Vzz_axis": "towards a neighbouring C", "isotope": "79Br", "quadrupole_coupling_size_MHz": 560, "highest_NQR_line_MHz": 281}}}, "structure": {"cell": {"a": 6.798, "b": 8.319, "c": 11.778, "alpha": 100.67, "beta": 104.87, "gamma": 109.59}, "sites": [["C", "2i", 0.0953, 0.2676, 0.3933], ["C", "2i", 0.0944, 0.342, 0.2941], ["C", "2i", 0.1962, 0.3753, 0.5118], ["C", "2i", 0.1922, 0.5217, 0.3146], ["C", "2i", 0.2092, 0.1261, 0.9008], ["C", "2i", 0.2989, 0.6426, 0.4364], ["C", "2i", 0.3027, 0.5659, 0.5406], ["C", "2i", 0.387, 0.6835, 0.927], ["H", "2i", 0.0154, 0.2537, 0.2008], ["H", "2i", 0.015, 0.1241, 0.374], ["H", "2i", 0.0324, 0.046, 0.8774], ["H", "2i", 0.228, 0.2457, 0.8714], ["H", "2i", 0.2935, 0.0521, 0.861], ["H", "2i", 0.2871, 0.627, 0.8297], ["H", "2i", 0.3364, 0.7787, 0.9761], ["H", "2i", 0.3827, 0.5775, 0.9699], ["O", "2i", 0.3287, 0.0316, 0.1015], ["N", "2i", 0.3941, 0.8174, 0.4639], ["N", "2i", 0.4015, 0.6757, 0.6527], ["Te", "2i", 0.4785, 0.0729, 0.3534], ["S", "2i", 0.3338, 0.1985, 0.0655], ["Br", "2i", 0.1846, 0.6126, 0.1782], ["Br", "2i", 0.1974, 0.273, 0.6423]], "relaxed_in": "r²SCAN+rVV10", "starting_structure": "a measured one from the Crystallography Open Database"}, "ground_state": {"method": "r²SCAN+rVV10", "program": "dft", "energy_above_hull_meV_per_atom": 396, "magnetic_order": "none"}, "notes_on_the_results": {"notes": ["By Löwdin's projections, Br1's p orbital along the axis of Vzz holds 1.20 electrons, and the two across it 1.94 each on average; Br2's p orbital along the axis of Vzz holds 1.20 electrons, and the two across it 1.94 each on average. These counts move charge from anions to cations, so they compare only between sites with like neighbours, and to about 0.03 electron. In our tests such counts followed large changes of a gradient, but not always those of about 10%.", "Where the asymmetry is near 1, Vzz's sign and axis say little.", "The remaining notes are on the crystal's structure and ground state.", "In our tests on crystals of molecules, so narrow a gap in r²SCAN+rVV10 was typically 25 to 40% narrower than HSE06's, which may itself be too narrow."]}, "run_times": {"this_property": ["r²SCAN+rVV10 single point with electric field gradients (46 atoms, 80 k-points): 33 s on 16 vCPUs (AMD EPYC).", "r²SCAN+rVV10 single point (46 atoms, 80 k-points): 40 s on 16 vCPUs (AMD EPYC).", "Together these used 19 vCPU-minutes."]}}